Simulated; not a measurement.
{"film": "amorphous In–Zn oxide (In:Zn = 1:2)", "defect": "one H in an oxygen vacancy", "series": "Single H atoms in oxygen vacancies in amorphous In–Zn oxide (In:Zn = 1:2), from site to site", "method": "Plane-wave PAW DFT in our DFT code, at the one k-point (¼, ¼, ¼) and at the film's own fixed lattice. r²SCAN found the structures, with the middle of a smooth cutoff at 330 eV in the searches and then at 540 eV. HSE06, DD-PBE0 and HISS are single points at those structures, at 510 eV. DD-PBE0 has 1/ε∞ = 0.249 of exact exchange, by the film's calculated ε∞, and HISS is a double range-separated hybrid. An even number of electrons was relaxed without spin, and then tested for a lower magnetic state in r²SCAN, but in the hybrids only at saddles with a narrow gap. \"HSE06, relaxed\" is no single point, but has each structure converged again in HSE06. At each charge DFT relaxed starting structures about the site, and for a full shell that stayed there a learned potential proposed more. The lowest form at the site was taken, which needn't be the lowest in the cell. Where hops were searched, it then settled, step by step, into any lower minimum that it reaches with its electrons kept, either over less than 0.2 eV or, if that minimum is no hop away, by a way no higher than its lowest hop. Values are for the settled form unless they say otherwise. Only forms with the H on metal were searched, and a hydroxyl beside trapped electrons may lie lower. Further electrons count as the defect's if a metal within 4.2 Å of the H has a good share of them, so their trap may be a new bond beside it. Some starts at −1 moved metals or an O by 1 to 3 Å to make room for one, and how fast such a form arises is unknown. The learned potential followed up only the first round of those starts, and only where that gave a new or lower form. A formation energy has the Fermi level at the conduction edge, counts O from ½O₂ and H from ½H₂ at rest, and has Kumagai and Oba's correction for a charge's images. A level (q/q′) is the Fermi level at which those charges tie. Levels are counted from the same method's conduction edge in the perfect cell, with its atoms at rest, so a negative one is in the gap and a positive one in the band. That edge is at Γ, from a 2×2×2 mesh. Electrons that spread over more than a quarter of the atoms are the band's, and give no value. Atoms' shares and charges, lengths and harmonic wavenumbers are r²SCAN's. A free energy adds the ideal gas and three modes for each atom that comes or goes, and no other change in the film's vibrations or edges. To see whether the glass itself had relaxed, each full shell's form was undone, with any missing O put back in the best of up to 25 holes. A form one hop away wasn't, and may include such a gain. It's the end of one of the lowest few hops, and others may end lower. In, Ga and Zn count as bonded to O within 2.65, 2.35 and 2.5 Å, and to H within 2.45, 2.2 and 2.25. A bond to O is broken or made if it passes that by 0.15 Å on both sides. Coordinates are in Å from the O, the vacant site, the H or the middle of two H.", "film's_making": "The film is modelled by 7 cubic, periodic and stoichiometric cells of 156 atoms, with no surface and no hydrogen of their own. A learned potential cooled each from a melt, at 10 K/ps from 1,900 to 700 K, at no pressure. 1 more of this film's cells was dropped for beginning to crystallise. r²SCAN relaxed the cells to zero pressure, though a cube keeps a shear stress of about 1 GPa, and aged them: it put a vacancy (neutral, and +2) or a proton at each O, or a hydride beside each metal atom, relaxed, undid that and relaxed again, and kept any form that was over 0.04 eV lower with no O–O or metal–metal bond. A wider search can still find lower ones. A sputtered or ALD film isn't made so, and its structure may differ.", "known_errors": "At 34 sites r²SCAN's search was repeated with twice the effort and another seed. Of their 60 forms, 49 kept their energy within 0.05 eV. Seven came out lower, by up to 0.4 eV (about 30% of r²SCAN's gap), and four higher, by up to 0.75. Forms in five compositions were relaxed again in cells eight times as large, in r²SCAN at the lower cutoff and with no new search. Some bare vacancies then gave their electrons to the band, and fell by 0.4 to 1.5 eV (30% of r²SCAN's gap or more), so the small cell can hold forms that a film wouldn't. They were all three neutral ones whose filled level lay within 0.3 eV of the conduction edge, three of 13 from there to 0.7, and seven of nine at +1 within 0.6, but none of 13 deeper forms. With electrons kept at the defect, 39 levels moved by 0.05 eV (root mean square; 4% of that gap), and 81 formation energies by 0.06, but 20 others, in which more than five atoms move over 0.5 Å, by 0.18 (15%). At the same structures, 16 r²SCAN levels differed in VASP by 0.04 eV, and 40 formation energies by 0.07 (root mean squares; 3 and 5% of the gap). From each method's conduction edge, 29 levels lay on average 0.57 eV higher in r²SCAN than in the RPA with G₀W₀'s edge, and 0.40 higher in HSE06 (19 and 14% of G₀W₀'s gap). DD-PBE0's and HISS's differed from the RPA's by 2 and 5% of it (root mean squares), though their gaps are 17% wider. Those tests were made before starts that rearrange the film were added at −1. With about twice the starts, that form's energy then stayed within 0.05 eV at 11 of 16 sites, fell at two, by up to 0.7 eV (about half of r²SCAN's gap), and rose at three, by up to 0.5. In cells eight times as large, 20 forms with two electrons trapped beside one H were relaxed again too. Five of the nine whose filled level lay over r²SCAN's conduction edge or within 0.3 eV of it gave them to the band, but none of 11 deeper ones. With their electrons kept, their levels moved by 0.05 eV (root mean square; 3% of r²SCAN's gap). ", "lab_check": "We found no measured thermodynamic level or formation energy of this defect in an amorphous film, so those and their trends with composition are unchecked. In crystalline ZnO, r²SCAN makes H on an O site a shallow donor, as is observed. Five of hydrogen's harmonic wavenumbers in crystalline ZnO and In₂O₃ were 5.3% from measured ones in r²SCAN (root mean square, with the stretches' anharmonicity taken out), which just misses our bar of 5%. This defect's two were 8% low and 5% high. HSE06's gap of amorphous InGaZnO₄ is 21% under measured ones, and DD-PBE0's and HISS's are 8 to 9% over.", "cell": {"atoms": "In24 Zn48 O84", "side_Å": 12.48, "film's_density_g/cm³": 6.17}, "site": "cell 5, site 111 (InZn3), an O that was chosen at random, apart from its cell's others", "that_O_in_the_perfect_film": {"its_metals_(and_how_many_O_each_has)": "Zn at 1.92 Å (4 O), Zn at 1.99 Å (4 O), Zn at 2.06 Å (4 O), In at 2.28 Å (6 O)", "Bader_charge_e": -1.29, "electron's_potential_energy_over_the_mean_at_O_eV": -0.21, "atoms_within_3.5_Å_xyz": "O 0.00 0.00 0.00; Zn -0.70 -0.15 1.78; Zn 0.68 -1.88 -0.02; Zn 1.75 0.85 -0.68; In -1.15 1.79 -0.81; O -1.57 0.18 -2.37; O 0.88 2.40 -1.45; O 2.32 1.57 1.02; O -1.05 2.70 1.16; O 2.31 -1.86 1.05; In 0.07 -0.90 -3.02; O 1.02 -2.35 -1.90; O 0.06 -1.61 2.89; O -0.75 -3.31 0.04; O -2.49 0.07 2.34; Zn 2.98 -0.14 1.76; O 3.16 -0.13 -1.50"}, "cell's_gap_eV": {"r²SCAN": 0.97, "HSE06": 2.05, "DD-PBE0": 2.73, "HISS": 2.95, "HSE06, relaxed": 2.1}, "calculated_static_permittivity_in_the_correction": 14.1, "charges": [{"charge": "+1", "starting_structures": "28", "hydrogen_is": "H on metal", "hydrogen": [{"nearest_O_Å": 2.741, "its_metals": "Zn at 1.63 Å (3 O), Zn at 1.72 Å (3 O)", "Bader_charge_e": -0.41}], "from_the_chosen_site_Å": 0.72, "film's_change": {"furthest_move": "O by 1.10 Å", "move_over_0.5_Å": "4 O and 2 Zn", "bonds_broken": "4 Zn–O", "bonds_made": "1 In–O and 4 Zn–O"}, "atoms_within_3.5_Å_xyz": "H 0.00 0.00 0.00; Zn -0.19 0.27 1.60; Zn 1.08 -1.33 -0.12; In -0.79 2.28 -1.10; O 2.17 1.54 0.66; O -1.25 0.60 -2.50; O -0.25 -2.87 -0.13; O 1.38 -1.67 -1.99; O -2.00 0.56 2.14; O 1.07 1.96 -2.09; O 0.54 -1.15 2.79; In 0.62 -0.08 -3.12; O 2.73 -1.43 0.88; O -0.50 3.13 0.83; Zn -2.08 -2.54 0.40; Zn 2.72 1.83 -1.13; O -3.21 -1.28 -0.47", "H's_wavenumbers_cm⁻¹": [1493, 1116, 590], "formation_energy_eV": {"r²SCAN": 2.28, "HSE06": 2.27, "DD-PBE0": 2.57, "HISS": 2.69, "HSE06, relaxed": 2.3}, "of_which_the_images'_correction_in_r²SCAN_eV": 0.08, "to_add_for_a_free_energy_eV": {"note": "Those two gases can't be in equilibrium together. In H₂, water sets a far lower potential for O, which wasn't calculated."}}, {"charge": "0", "starting_structures": "7, of which 4 gave electrons to the conduction band", "hydrogen_is": "H on metal", "hydrogen": [{"nearest_O_Å": 2.583, "its_metals": "Zn at 1.64 Å (3 O), Zn at 1.73 Å (3 O)", "Bader_charge_e": -0.41}], "trapped_electrons": {"of_the_highest_filled_level": "Zn with 3 O has 18% (and gains 0.27 e), In with 4 O has 16% (and gains 0.40 e)", "closest_of_those_metals": "Zn–In at 3.06 Å, against 3.45 in the perfect film"}, "from_the_chosen_site_Å": 1.09, "film's_change": {"furthest_move": "O by 2.45 Å", "move_over_0.5_Å": "13 O, 3 Zn and 2 In", "bonds_broken": "4 In–O and 9 Zn–O", "bonds_made": "4 In–O and 11 Zn–O"}, "trapped_electrons'_Kohn–Sham_level_eV": {"r²SCAN": -0.28, "HSE06": -0.85, "DD-PBE0": -1.5, "HISS": -1.41, "HSE06, relaxed": -0.78}, "formation_energy_eV": {"r²SCAN": 4.61, "HSE06": 4.35, "DD-PBE0": 4.36, "HISS": 4.55, "HSE06, relaxed": 4.33}}, {"charge": "−1", "starting_structures": "79, of which 57 gave electrons to the conduction band and 3 went to another place or bonding", "hydrogen_is": "H on metal", "hydrogen": [{"nearest_O_Å": 2.562, "its_metals": "Zn at 1.64 Å (3 O), Zn at 1.73 Å (3 O)", "Bader_charge_e": -0.42}], "trapped_electrons": {"of_the_highest_filled_level": "In with 4 O has 17% (and gains 0.69 e), Zn with 3 O has 17% (and gains 0.43 e)", "closest_of_those_metals": "In–Zn at 2.71 Å, against 3.45 in the perfect film"}, "from_the_chosen_site_Å": 1.16, "film's_change": {"furthest_move": "O by 2.69 Å", "move_over_0.5_Å": "12 O, 3 Zn and 3 In", "bonds_broken": "3 In–O and 10 Zn–O", "bonds_made": "4 In–O and 11 Zn–O"}, "atoms_within_3.5_Å_xyz": "H 0.00 0.00 0.00; Zn 0.06 0.53 1.55; Zn 1.28 -1.16 -0.03; O -0.19 -2.54 -0.29; O 1.77 1.59 1.27; O 1.71 -1.31 -1.92; Zn -1.90 -2.13 0.54; In 0.78 0.30 -2.87; O 0.86 2.24 -1.84; O -1.24 0.57 -2.76; O -1.59 1.10 2.40; O 0.76 -0.79 2.90; O -3.02 -0.80 -0.33; Zn -2.76 0.75 -1.49; O 2.93 -0.98 0.98; Zn 2.44 2.10 -0.62; In -0.39 3.32 -0.46", "H's_wavenumbers_cm⁻¹": [1504, 1124, 624], "trapped_electrons'_Kohn–Sham_level_eV": {"r²SCAN": -0.21, "HSE06": -0.8, "DD-PBE0": -1.45, "HISS": -1.32, "HSE06, relaxed": -0.85}, "formation_energy_eV": {"r²SCAN": 4.65, "HSE06": 4.13, "DD-PBE0": 3.83, "HISS": 3.93, "HSE06, relaxed": 4.08}, "of_which_the_images'_correction_in_r²SCAN_eV": 0.08, "to_add_for_a_free_energy_eV": {"note": "Those two gases can't be in equilibrium together. In H₂, water sets a far lower potential for O, which wasn't calculated."}}], "level_(+1/−1)_from_the_conduction_edge_eV": {"r²SCAN": 1.19, "HSE06": 0.93, "DD-PBE0": 0.63, "HISS": 0.62, "HSE06, relaxed": 0.89}, "stable_charge_at_the_conduction_edge,_before_any_hop": {"r²SCAN": "+1", "HSE06": "+1", "DD-PBE0": "+1", "HISS": "+1", "HSE06, relaxed": "+1"}, "those_methods_agree_on_it": true, "formation_energy_of_this_site's_vacancy_with_no_H,_before_any_settling_elsewhere,_by_charge_eV": {"+2": {"r²SCAN": 2.55, "HSE06": 2.8, "DD-PBE0": 3.41, "HISS": 3.89, "HSE06, relaxed": 2.88}, "0": {"r²SCAN": 3.32, "HSE06": 3.2, "DD-PBE0": 3.22, "HISS": 3.6, "HSE06, relaxed": 3.2}}, "energy_of_filling_it_from_H₂,_for_each_H,_with_electrons_at_the_conduction_edge_eV": {"from charge 0 to +1": {"r²SCAN": -1.04, "HSE06": -0.94, "DD-PBE0": -0.65, "HISS": -0.91, "HSE06, relaxed": -0.9}, "from charge +2 to +1": {"r²SCAN": -0.27, "HSE06": -0.53, "DD-PBE0": -0.84, "HISS": -1.2, "HSE06, relaxed": -0.58}}, "notes": ["At charge +1, the film doesn't go back once the defect is undone, but in r²SCAN stays 0.07 eV over where it began.", "At charge 0, in r²SCAN, the highest filled level lies over the conduction edge or within 0.6 eV of it, so in a larger cell the band may take its electrons.", "At charge −1, in r²SCAN, the highest filled level lies over the conduction edge or within 0.3 eV of it, so in a larger cell the band may take its electrons.", "At charge −1, the film doesn't go back once the defect is undone, but in r²SCAN stays 0.29 eV over where it began."], "note_on_the_runs": "A run of rough relaxations has up to four, with the time of all and the steps of the longest.", "run_times": ["rough r²SCAN relaxations of a search, in our DFT code, 20 runs (156 atoms): 40 to 1,161 s each on 8 vCPUs (AMD EPYC).", "relaxations with a learned potential, and not DFT, 2 runs (156 atoms): 6 to 7 s each on one shared H100.", "rough r²SCAN relaxations of a search, in our DFT code, 38 runs (156 atoms): 86 to 2,353 s each on 4 vCPUs (AMD EPYC, Intel Xeon).", "r²SCAN relaxation and single point, in our DFT code, 5 runs (156 atoms): 165 to 525 s each on 8 vCPUs (AMD EPYC, Intel Xeon).", "single points in HSE06, DD-PBE0, HISS, with the search for lower states, in our DFT code, 3 runs (156 atoms): 38 to 164 s each on one H100.", "HSE06 relaxation and single point, in our DFT code, 3 runs (156 atoms): 23 to 71 s each on one H100.", "r²SCAN force constants by finite differences, in our DFT code, 3 runs (156 atoms): 130 to 428 s each on 8 vCPUs (AMD EPYC, Intel Xeon).", "the molecule O₂ in each method, in our DFT code (2 atoms): 65 s on one H200.", "the molecule H₂ in each method, in our DFT code (2 atoms): 80 s on one H200.", "r²SCAN relaxation and single point, in our DFT code (156 atoms): 11 s on one H200.", "single points in HSE06, DD-PBE0, HISS, with the search for lower states, in our DFT code (156 atoms): 35 s on one H200.", "HSE06 relaxation and single point, in our DFT code (156 atoms): 19 s on one H200.", "single points in r²SCAN, HSE06, DD-PBE0, HISS, with the search for lower states, in our DFT code (156 atoms): 94 s on one H200.", "single points in HSE06, with the search for lower states, in our DFT code (156 atoms): 32 s on one H200."]}